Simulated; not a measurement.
{"formula": "Mg6NiIn3", "space_group": "Pnnm", "property": "orbital make-up of the electronic states", "method": {"name": "r²SCAN, with Löwdin's projections of the states", "program": "our DFT code", "known_error": "In our tests on 61 crystals, our DFT code and VASP agreed within 0.05 eV on a centre and 1 point on a share nine times in ten, but another choice of orbitals often changes a share by 10 to 60% of itself, and typically moves a centre by 0.1 eV, or by 0.3 for an early metal's d and 0.7 for a metal's p."}, "notes": ["Our DFT code projects the states on free atoms' orbitals, made orthogonal by Löwdin's method, and our own script averages over energy, so counts and shares are approximate.", "A shell's centre is the mean energy of the middle 80% of its filled states, over all its element's atoms, and its marks are the means around their 10% and 90% points. Its count includes its share of the bonds, so a formally empty shell has one too.", "Energies are from the Fermi level, and states are counted down to −12 eV, or −17 for In 5s and In 5p. A shell may have gaps between its marks, so its centre is a mean and needn't be a level. Weight in a distant band can pull a mark far out, and the centre too.", "Densities of states are of both spins, and are converged to about 5%, except beside narrow peaks and in dips. Those at the Fermi level are averaged over about 0.1 eV, so beside a steep edge they take in its tail.", "These states are calculated without spin–orbit coupling, which would split In 5p."], "caution": "Some of these results are doubtful; see the notes after them.", "structure": {"cell": {"a": 8.526, "b": 11.12, "c": 4.55}, "sites": [["Mg", "4g", 0.0189, 0.2307, 0], ["Mg", "4g", 0.2868, 0.8858, 0], ["Mg", "4g", 0.3531, 0.5594, 0], ["Ni", "2a", 0, 0, 0], ["In", "2c", 0, 0.5, 0], ["In", "4g", 0.3434, 0.1681, 0]], "relaxed_in": "r²SCAN", "starting_structure": "a calculated one from the Alexandria database"}, "values": {"filled_shells": {"Ni 3d": {"electrons_per_atom": 9.2, "centre_eV": -1.48, "lower_mark_eV": -2.1, "upper_mark_eV": -0.9}, "In 5s": {"electrons_per_atom": 1.5, "centre_eV": -5.51, "lower_mark_eV": -8.2, "upper_mark_eV": -1.6}, "In 5p": {"electrons_per_atom": 3.1, "centre_eV": -2.74, "lower_mark_eV": -6.1, "upper_mark_eV": -0.6}}, "states_at_the_fermi_level_per_eV_per_atom": 0.36, "mean_states_per_eV_per_atom_in_ranges_from_the_fermi_level": {"−1.5 to 0 eV": 0.66, "−0.3 to 0 eV": 0.38, "0 to 0.3 eV": 0.35, "0 to 1.5 eV": 0.35}, "shares_at_the_fermi_level_percent": {"In 5p": 42, "Ni 3d": 11, "In 5s": 8, "the rest": 40}, "states_at_the_fermi_level_per_eV_per_atom_of_its_element": {"Ni 3d": 0.38, "In 5s": 0.091, "In 5p": 0.5}}, "ground_state": {"method": "r²SCAN", "program": "our DFT code", "energy_above_hull_meV_per_atom": 95, "magnetic_order": "none"}, "notes_on_the_results": {"notes": ["Within 1.5 eV of the Fermi level the density of states, per eV and atom and averaged over about 0.1 eV, is highest (1.39) at −1.35 eV. It stays above half of that from −2.03 to −1.02 eV, which reaches beyond those 1.5 eV. Within 1.5 eV of the Fermi level it is lowest (0.32) at +0.85 eV.", "The rest of the states lies in shells that aren't named, such as most elements' outer s, or in no orbital, as between the atoms. At the Fermi level it is so large that the named shells are a poor description. Most metals' empty p shells aren't projected on, so their neighbours' counts and shares take in part of that weight."]}, "run_times": {"this_property": ["Our DFT code, r²SCAN single point with density of states (20 atoms, 128 k-points, 720-point k-mesh for the density of states): 82 s on 16 vCPUs (Intel Xeon)."]}}